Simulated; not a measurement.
{"formula": "Y3Ag8", "space_group": "C2/m", "property": "relaxed structure and formation energy", "method": {"name": "r²SCAN", "program": "dft", "known_error": "On alloys and other crystals with few anions or none in our tests, it missed measured formation enthalpies by 0.05 eV per atom and volumes by 1.5% on average. Its competing phases and elements may have used any of our builds. Put on one zero, their energies agreed within 0.13 meV per atom in nine of ten, but about one magnetic run in fifty ended in another state."}, "notes": ["A learned potential took the relaxation's first steps, and DFT finished it. No distortion of lower symmetry was looked for, except any that an order of spins or orbitals brings, so the crystal may be unstable against one.", "The hull is built from a list of measured and predicted phases of these elements, in the same method. Most of those were relaxed by a learned potential and then loosely by DFT, which in a few left the potential's cell as it was.", "In our tests the cohesive energies of 22 transition metals missed by 0.4 eV per atom on average, and a compound carries its elements' errors in proportion.", "The states at the Fermi level are averaged over about 0.1 eV.", "A label such as Y1 counts that element's sites, in the structure's order.", "The formation energy is relative to hcp Y (ferromagnetic in r²SCAN, unlike the real metal; the moments lower that metal by about 40 meV per Y atom) and fcc Ag.", "Our list of phases has no other structure of this formula, so none was compared."], "structure": {"cell": {"a": 9.58, "b": 4.214, "c": 11.544, "beta": 105.47}, "sites": [["Y", "2a", 0, 0, 0], ["Y", "4i", 0.1097, 0, 0.6457], ["Ag", "4i", 0.1617, 0, 0.2698], ["Ag", "4i", 0.273, 0, 0.9079], ["Ag", "4i", 0.3672, 0, 0.5424], ["Ag", "4i", 0.4459, 0, 0.1762]], "relaxed_in": "r²SCAN", "before_relaxation": {"source": "a calculated one from the Alexandria database", "space_group": "C2/m", "cell": {"a": 9.743, "b": 4.183, "c": 11.736, "beta": 104.71}, "sites": [["Y", "2a", 0, 0, 0], ["Y", "4i", 0.1077, 0, 0.6452], ["Ag", "4i", 0.1621, 0, 0.2673], ["Ag", "4i", 0.2733, 0, 0.9071], ["Ag", "4i", 0.3668, 0, 0.5431], ["Ag", "4i", 0.4438, 0, 0.1752]]}}, "values": {"formation_energy_eV_per_atom": -0.214, "energy_above_hull_meV_per_atom": 62, "cohesive_energy_eV_per_atom": 3.42, "band_gap_eV": 0.0, "states_at_fermi_level_per_eV_per_atom": 0.52, "unenhanced_sommerfeld_coefficient_mJ_per_K2_per_mol_of_atoms": 1.22, "density_g_per_cm3": 8.35, "volume_Å3_per_atom": 20.41, "magnetic_order": "none", "dimensions_of_bonding": 3, "is_polar": false, "nearest_neighbours_Å": {"Ag–Ag": 2.95, "Y–Ag": 3.01}, "neighbours": {"Y1": "12 Ag (4 at 3.01, 6 at 3.07 and 2 at 3.09 Å) [cuboctahedron]", "Y2": "11 Ag at 3.01 to 3.13 Å and 1 Y at 3.46 Å [cuboctahedron]", "Ag1": "8 Ag at 2.95 to 3.24 Å and 4 Y (3 at 3.01 and 1 at 3.09 Å) [cuboctahedron]", "Ag2": "8 Ag at 2.95 to 3.12 Å and 4 Y (3 at 3.01 and 1 at 3.07 Å) [cuboctahedron]", "Ag3": "7 Ag at 2.96 to 3.26 Å and 5 Y (1 at 3.01, 2 at 3.08 and 2 at 3.13 Å) [cuboctahedron]", "Ag4": "8 Ag at 2.95 to 3.26 Å and 4 Y (2 at 3.07 and 2 at 3.09 Å) [cuboctahedron]"}, "lowest_mixture_of_other_formulas": [{"formula": "Y14Ag51", "space_group": "P-6", "share_of_atoms": 0.514, "formation_energy_eV_per_atom": -0.239, "structure_is_from": "the Materials Project"}, {"formula": "YAg2", "space_group": "I4/mmm", "share_of_atoms": 0.486, "formation_energy_eV_per_atom": -0.315, "structure_is_from": "the Materials Project"}], "energy_above_that_mixture_meV_per_atom": 62}, "notes_on_the_results": {"notes": ["The relaxed crystal is itself among the listed phases, one from Alexandria.", "No lower state came from starting with parallel or opposed spins."]}, "run_times": {"relaxation_and_ground_state": ["The learned potential PET-MAD, first guess at the structure, which DFT may not use (11 atoms): 18 s on 4 vCPUs (Intel Xeon).", "r²SCAN single point, 4 runs (11 atoms): from 15 s (144 k-points, light settings) to 37 s (48 k-points, spin-polarised) on 4 vCPUs (Intel Xeon), summing to 2.0 min.", "r²SCAN single point, 9 runs: from 6 s (11 atoms, 144 k-points, spin-polarised, light settings) to 65 s (22 atoms, 72 k-points, spin-polarised, light settings) on 16 vCPUs, summing to 2.9 min.", "r²SCAN relaxation (11 atoms, 192 k-points, 5 steps): 18 s on 16 vCPUs (Intel Xeon).", "r²SCAN single point with band energies (11 atoms, 200 k-points, bands at 282 k-points): 39 s on 16 vCPUs (Intel Xeon).", "Together these used 71 vCPU-minutes."]}}